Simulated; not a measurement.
{"formula": "SrV2O6", "space_group": "Pnma", "property": "Seebeck coefficient against doping and temperature", "of": {"carriers": "holes"}, "method": {"name": "Boltzmann equation at a constant relaxation time, on HSE06's bands with spin–orbit coupling, as our own script fitted them to its levels and r²SCAN's", "program": "The DFT code and BoltzTraP2 26.3.1", "known_error": "In our only tests with gaps over 1 eV in r²SCAN, on three oxides and TiCoSb, whose gaps reach 2.2 eV, it fell short of all 14 measured coefficients, typically by a third. Our checks add no k-points between the lines that a note describes, so a value can occasionally be off by several times what they show, above all where many bands cross near an edge, as in a supercell."}, "notes": ["Each mass is that of one parabolic band with as many holes and the same conductivity or Seebeck coefficient.", "The values without an axis are for grains of all orientations side by side.", "While one sign of carrier conducts, the coefficient depends on how the relaxation time changes with energy, and not on its length. The second set of values has scattering in proportion to the density of states, which in doped crystals missed measurements by more, nearly always falling short, and sometimes had the wrong sign.", "Doping only moves the Fermi level in the static crystal's bands, which is crude at 10²¹ per cm³. Phonon drag and polarons are left out, and whether the crystal can be so doped or so heated isn't calculated.", "The remaining notes are on the crystal's structure and ground state.", "In our tests on thirteen oxides of pentavalent V, the gap in r²SCAN was from 13% narrower than the measured one to 30% wider, and more often wider."], "caution": "Some of these results are doubtful; see the notes after them.", "values": {"net_doping_per_cm3": [1e+18, 1e+19, 1e+20, 1e+21], "seebeck_coefficient_microvolt_per_K": {"300 K": [766, 567, 370, 183], "600 K": [848, 650, 452, 256], "900 K": [890, 692, 493, 296]}, "seebeck_coefficient_with_scattering_by_density_of_states_microvolt_per_K": {"300 K": [711, 513, 316, 137], "600 K": [821, 623, 425, 235], "900 K": [872, 674, 476, 280]}, "seebeck_coefficient_by_axis_microvolt_per_K": {"a": {"300 K": [789, 591, 393, 205], "600 K": [859, 661, 462, 265], "900 K": [886, 688, 490, 291]}, "b": {"300 K": [764, 566, 369, 182], "600 K": [853, 655, 457, 263], "900 K": [905, 706, 508, 312]}, "c": {"300 K": [null, null, null, null], "600 K": [null, null, null, null], "900 K": [null, null, null, null]}}, "conductivity_over_relaxation_time_1e18_per_ohm_m_s": {"300 K": [0.0037, 0.037, 0.36, 3.2], "600 K": [0.0025, 0.025, 0.25, 2.4], "900 K": [0.0021, 0.021, 0.21, 2.1]}, "conductivity_over_relaxation_time_by_axis_1e18_per_ohm_m_s": {"a": {"300 K": [0.003, 0.029, 0.29, 2.7], "600 K": [0.0024, 0.024, 0.24, 2.3], "900 K": [0.002, 0.02, 0.2, 2.0]}, "b": {"300 K": [0.0049, 0.049, 0.48, 4.2], "600 K": [0.0034, 0.034, 0.34, 3.2], "900 K": [0.003, 0.03, 0.3, 3.0]}, "c": {"300 K": [null, null, null, null], "600 K": [null, null, null, null], "900 K": [null, null, null, null]}}, "fermi_level_below_the_valence_band_top_eV": {"300 K": [-0.18, -0.12, -0.06, 0.01], "600 K": [-0.41, -0.29, -0.17, -0.04], "900 K": [-0.65, -0.47, -0.3, -0.11]}, "conductivity_mass_in_electron_masses": {"300 K": [7.6, 7.7, 7.8, 8.9], "600 K": [11, 11, 11, 12], "900 K": [13, 13, 13, 14]}, "seebeck_mass_in_electron_masses": {"300 K": [8.2, 8.2, 8.2, 8.3], "600 K": [7.8, 7.8, 7.8, 7.7], "900 K": [7.2, 7.2, 7.2, 7.1]}, "highest_power_factor_over_relaxation_time_1e10_W_per_m_K2_s": {"300 K": 11, "600 K": 16, "900 K": 18}, "doping_at_that_power_factor_per_cm3": {"300 K": 1e+21, "600 K": 1e+21, "900 K": 1e+21}, "seebeck_coefficient_at_that_power_factor_microvolt_per_K": {"300 K": 183, "600 K": 256, "900 K": 296}, "gap_of_these_bands_eV": 4.32}, "structure": {"cell": {"a": 9.688, "b": 3.645, "c": 12.72}, "sites": [["Sr", "4c", 0.1338, 0.25, 0.1175], ["V", "4c", 0.0025, 0.25, 0.6327], ["V", "4c", 0.2427, 0.25, 0.4065], ["O", "4c", 0.0336, 0.25, 0.4036], ["O", "4c", 0.171, 0.25, 0.6082], ["O", "4c", 0.2818, 0.25, 0.284], ["O", "4c", 0.308, 0.25, 0.9306], ["O", "4c", 0.3927, 0.25, 0.4749], ["O", "4c", 0.4744, 0.25, 0.7399]], "relaxed_in": "r²SCAN", "starting_structure": "a measured one from the Crystallography Open Database"}, "ground_state": {"method": "r²SCAN", "program": "dft", "energy_above_hull_meV_per_atom": 0, "magnetic_order": "none"}, "notes_on_the_results": {"notes": ["The holes are so heavy that they may hop rather than move in bands, which the calculation assumes.", "The bands are r²SCAN's, corrected by a fit to HSE06's own levels at 38 k-points. Near the edges the fit misses a point that is left out of it by about 5 meV, on average.", "The bands have a gap of 4.32 eV, against a gap of 3.09 eV in r²SCAN with spin–orbit coupling.", "The sums count the calculated bands' states within 1.2 eV of the band edges, with BoltzTraP2's limit on the Fermi function's argument (fd._FD_XMAX) set to 60. For the second set, our script finds the mean squared velocity at each energy in bins of 0.005 meV, on up to eight randomly shifted k-meshes.", "BoltzTraP2 interpolated the bands from 360 k-points that symmetry leaves distinct, and misses further points near the edges by about 3 meV. The crystal's lattice planes lie up to 12.7 Å apart, so each k-point near a band edge was put on a line of 16 across the zone, at right angles to those planes. As a check, the sums were repeated with lines of half as many, and with a Fourier series that is smoother from one line to the next, each time with other random shifts. That changes the given tables of Seebeck coefficients and conductivities by 3% or less, with a coefficient's size taken as at least 86 μV/K and at most 500. Any that it changes by over 5%, or doesn't give, is null, as is an axis's coefficient wherever its conductivity is. So is any mass or power factor that rests on one, or itself changes by over 10%, or whose best doping isn't settled.", "The highest power factor is sought among the dopings of 10¹⁷ to 10²¹ per cm³ that give the coefficient the carriers' own sign, and leave the Fermi level within 0.5 eV of the gap. At 300, 600 and 900 K it is still rising at one of those limits."]}, "run_times": {"this_property": ["r²SCAN+SOC single point with band energies, 11 runs (36 atoms, 20 k-points): from 32 s (bands at 8 k-points) to 3.3 min (bands at 48 k-points) on 16 vCPUs, summing to 19 min.", "Gaussian-process model of a hybrid's correction to the bands, 3 runs: 1 to 2 s each on 4 vCPUs (Intel Xeon), summing to 5 s.", "HSE06+SOC single point with band energies, 5 runs (36 atoms, 12 k-points, bands at 6 k-points, light settings): 2.8 to 3.7 min each on 32 vCPUs (AMD EPYC), summing to 17 min.", "BoltzTraP2, band interpolation and Boltzmann transport, 3 runs (36 atoms, 40 bands): from 20 s (200 irreducible k-points) to 29 s (360 irreducible k-points) on 4 vCPUs (AMD EPYC), summing to 76 s.", "Together these used 14 vCPU-hours."]}}